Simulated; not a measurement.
{"title": "Cl₂ breaking the Si–Si back bond of (*Ge)(*Si)(*SiCl)SiCl, on Si(100)-(2×1), with one Cl on each dimer atom", "sort": "cleavage of a back bond", "process": "chemical etching, by neutral molecules or atoms in a vacuum, with no ions, light or solvent", "equation": "(*Ge)(*Si)(*SiCl)SiCl + Cl₂(g) → (*Ge)(*SiCl)SiCl₂ + *SiCl", "notation": "A star marks an atom that is bound to the rest of the solid, a dot a dangling bond, and (g) one molecule or atom in the gas.", "surface": "Si(100)-(2×1), with one Cl on each dimer atom. Ge took the place of one of the Si atoms that bind the reacting atom to the solid.", "molecules": ["Cl₂, chlorine"], "series": [{"series": "A molecule breaks one of a surface atom's bonds (the proton's relay: none; the surface: Si(100)-(2×1), with one Cl on each dimer atom; the site: 1; the bond: to *Si (a back bond); the atom's end groups: Cl; the atom's bonds to the solid: 3; the atom's replaced neighbours: 1 Ge)", "what_changes": "the etchant", "here": "Cl₂"}, {"series": "A molecule breaks one of a surface atom's bonds (the etchant: Cl₂; the proton's relay: none; the surface: Si(100)-(2×1), with one Cl on each dimer atom; the site: 1; the atom's end groups: Cl; the atom's bonds to the solid: 3; the atom's replaced neighbours: 1 Ge; the kind of bond: one to the solid)", "what_changes": "the bond", "here": "to *Si (a back bond)"}, {"series": "A molecule breaks one of a surface atom's bonds (the etchant: Cl₂; the proton's relay: none; the surface: Si(100)-(2×1), with one Cl on each dimer atom; the site: 1; the atom's end groups: Cl; the atom's bonds to the solid: 3; the kind of bond: one to the solid)", "what_changes": "the atom's replaced neighbours, and where an atom has unlike bonds the one that breaks", "here": "1 Ge, bond to *Si (a back bond)"}, {"series": "A molecule breaks one of a surface atom's bonds (the etchant: Cl₂; the proton's relay: none; the surface: Si(100)-(2×1), with one Cl on each dimer atom; the site: 1; the atom's end groups at first: Cl; the atom's replaced neighbours: 1 Ge; the kind of bond: one to the solid; the earlier steps' gas: Cl₂)", "what_changes": "the number of earlier steps on that atom, and where an atom has unlike bonds the one that breaks", "here": "0, (*Ge)(*Si)(*SiCl)SiCl, bond to *Si (a back bond)"}, {"series": "A molecule breaks one of a surface atom's bonds (the etchant: X₂; the proton's relay: none; the surface: Si(100)-(2×1), with one X on each dimer atom; the site: 1; the bond: to *Si (a back bond); the atom's end groups: X; the atom's bonds to the solid: 3; the atom's replaced neighbours: 1 Ge)", "what_changes": "the halogen X", "here": "Cl"}], "method": {"slab": "The slab was cut from the bulk crystal, with 7 atomic layers and an H-capped back. The lowest 2 layers and their H are held. For this record DFT relaxed all but the 32 held atoms of the slab's 80 (GeSi₅₅H₁₆Cl₈), in a periodic cell of 10.87 by 10.87 Å at 90° (1.18 nm²) that is 27.5 Å high. The cell's sides and the held atoms' places were set beforehand, with our DFT code, another plane-wave PAW code.", "dft": "Plane-wave PAW DFT in VASP 6.6.1, with a cutoff of 500 eV, a 2×2 mesh of k-points shifted from Γ by 0.5 and 0.5 of a step, Gaussian smearing of 0.01 eV and a dipole correction. Each gas is one molecule in a box, at the same cutoff. The PAW datasets are VASP's Cl_h, Ge_GW, H_GW and Si, whose projectors are applied in real space on slabs. Structures were converged on r²SCAN+rVV10's own forces, to 0.03 eV/Å unless a doubt says otherwise, by our optimiser, in which a learned potential only chooses the next point. Each energy is then a single point from a fresh start, with its total moment held at a whole number. Where a closed shell on a slab had orbitals that polarise easily, or a narrow gap, a start with opposed moments was tried too, and a triplet if that won, if the gap was narrow or, in r²SCAN+rVV10, if one atom had filled and empty levels close together. A molecule with a small gap was tried at other total moments. Other methods began from r²SCAN+rVV10's moments, and on a slab kept an open shell's total. The lowest state is given, and that search can miss a lower one. The values in HSE06-D3(BJ), rev-vdW-DF2 and RPBE are such single points on r²SCAN+rVV10's structures, and not those methods' own minima or saddles. RPBE has no dispersion term, so can put a state that dispersion binds, as it does a large adsorbed molecule, far too high. Short launches in RPBE start each run, seed its spins, and print the charges of r²SCAN+rVV10's orbitals, which they then hold still. Their energies and forces, of which VASP can warn, aren't used. HSE06's exact exchange is on VASP's coarser grid (PRECFOCK = Fast), which by an estimate puts about 1% of such cases off by 0.02 to 0.05 eV, or over 10% of a small value.", "search": "Paths were searched with the potential PET-MAD (PET-MAD-S 1.6, learned from r²SCAN without spin), with D3(BJ) added. From 1 choice of reacting atoms it relaxed 110 poses with the bonds half made, tried to climb from 22 of them to saddles, and drove the bonds from 10 other starts, and found 7 paths, repeats included. 3 of the lowest paths were then tried in DFT. A path, or another reaction altogether, may exist. Beside those counts, a second search from 35 new starts, with another learned potential, offered DFT no further path. Paths that begin after some other reaction were refused. That was so for 9 of the first search's tries, so another reaction may come first. Products with no other broken bond were also sought from every side of the bond. In a further try DFT started again from 1 saddle of earlier searches, with the product at any like bond now counting. Of 1 start, none gave the step's new bonds with no other change, and none took the etchant to another atom or bond.", "zero_point_terms": "They are harmonic, from the vibrations of 10 atoms at and around the reacting bonds, with all the others held. DFT's are from central differences of 0.03 Å, which soften the turning of an X–H, so that a free H₂'s or HF's reads up to about 200i cm⁻¹. "}, "known_errors": ["Where 17 saddles from the same search were set against experiments, mostly for small molecules on silicon and metals, r²SCAN+rVV10's energy from the gas was off by 0.38 eV on average (70% of their mean size), and too low in 16. Against seven measured activation energies of eliminations from silanes, halodisilanes and germanes in the gas, r²SCAN+rVV10 with zero-point terms was off by 0.18 eV on average (8%), and missed our mark on the changes between like reactions (0.28 eV off, or about 100% of their mean size). On those molecules ωB97M-V (7%) and CCSD(T) (5%) met our marks. The highest step of one atom's removal didn't predict the measured activation energies of eight whole etches of Si and SiO₂, and missed our mark. Three of those, all by halogens or their atoms, had a stage for which no path to a stable product was found, and the other five were off by 0.8 eV on average (about 80%). These checks, and any counts of repeated searches, are from calculations in our DFT code, another code. The quickest 26 of 28 steps that were searched afresh in both codes had the same sort of outcome, though in one a search found only a part of the path. Their r²SCAN+rVV10 barriers and other energies differed by a mean 0.018 eV (under 2%), and by at most 0.05 eV but for two reaction energies (0.13 and 0.28 eV), whose searches probably found different products. The other 2 weren't compared.", "In a random 44 steps with a whole barrier, a harder search from another seed moved that by a mean 0.04 eV (3%), and lowered no highest saddle by over 0.05 eV, but in two it found only a barrier 0.3 or 0.5 eV (5 or 48%) higher. Of eight with a partial or stray path, it lowered one by 1.05 eV (75% of those barriers' mean). Of 11 with no barrier, it gave a saddle in one. ", "Energies are electronic ones, extrapolated to no smearing, with no zero-point, thermal or entropy terms and no spin–orbit coupling. They hold for this slab and coverage, and the slab's size wasn't varied for this case."], "doubts": ["In this step both of the molecule's halves form new bonds. A step in which one atom is taken and the rest escapes as a radical wasn't searched, and may be easier."], "reacting_bonds": {"mechanism_searched": "The reacting Si atom gains Cl, and the Si atom from which it parts gains Cl.", "where_the_product's_search_began": "directly", "bonds_to_form": ["Si49–Cl81", "Si41–Cl82"], "bonds_to_break": ["Cl81–Cl82", "Si49–Si41"]}, "outcome": "No path for this step was found, so the barrier is unknown. The search ended thus: “A fragment took another site first.” The product is the lowest that a separate search with the potential found, relaxed by DFT.", "values": [{"quantity": "barrier", "definition": "No path was found.", "eV": null}, {"quantity": "adsorption energy", "definition": "The energy of the adsorbed complex less that of the reactants apart. It's negative where the gas binds, before it reacts. Only places near the reacting sites were searched.", "eV": {"r²SCAN+rVV10": -0.18, "HSE06-D3(BJ)": -0.19, "rev-vdW-DF2": -0.17, "RPBE": 0.1}, "agreement": "The slab's 3 methods with dispersion agree on the sign, and span 0.02 eV, or 11% of r²SCAN+rVV10's value. RPBE, without dispersion, has the opposite sign to r²SCAN+rVV10.", "zero_point_term_to_add_eV": {"r²SCAN+rVV10": 0.01}}, {"quantity": "reaction energy", "definition": "The energy of the surface after the step less that of the reactants apart. It's negative where the step releases energy.", "eV": {"r²SCAN+rVV10": -1.65, "HSE06-D3(BJ)": -1.52, "rev-vdW-DF2": -1.59, "RPBE": -0.17}, "agreement": "The slab's 3 methods with dispersion agree on the sign, and span 0.13 eV, or 8% of r²SCAN+rVV10's value. RPBE, without dispersion, has the same sign as r²SCAN+rVV10.", "zero_point_term_to_add_eV": {"r²SCAN+rVV10": 0.04}}], "states": {"about": "All of these are r²SCAN+rVV10's, unless a key names another method. An atom's number is its place in the cell, and a bonded neighbour is any atom within about 1.3 times the sum of the covalent radii, which at a saddle can be a mere contact. Energies count from the surface before the step, with any arriving gas far away. A slab's gap and edges are those of the whole thin slab at its k-points, surface states and underside included, so they aren't the material's own. Those points omit Γ, so they can overstate even the slab's gap, and serve only to compare states. Where a molecule has no bound empty level, its LUMO is a state of its box. The dipole is the whole cell's, and is positive where its positive end is on top. Bader's charges are left out where their basins were doubtful, and on a slab with covalent bonds between like atoms, where their signs can mislead. Hirshfeld's are on another scale, and are usually several times smaller. ", "in_order": [{"state": "the surface before the step", "is": "a minimum", "lengths_Å": {"Si49–Si41": 2.35}, "bonded_neighbours_Å": {"Si41": "Si49 2.35, Si50 2.35, Si37 2.35, Si34 2.37", "Si49": "Cl73 2.06, Si41 2.35, Si52 2.42, Ge48 2.39"}, "hirshfeld_charges_e": {"Si41": -0.01, "Si49": 0.1}, "gap_eV": {"r²SCAN+rVV10": 1.51, "HSE06-D3(BJ)": 1.95}, "band_edges_from_the_vacuum_eV": {"r²SCAN+rVV10": {"highest_filled": -6.19, "lowest_empty": -4.68}, "HSE06-D3(BJ)": {"highest_filled": -6.51, "lowest_empty": -4.56}}, "dipole_e_Å": -0.64}, {"state": "the arriving gas", "is": "a molecule of Cl₂", "lengths_Å": {"Cl81–Cl82": 1.99}, "bonded_neighbours_Å": {"Cl81": "Cl82 1.99", "Cl82": "Cl81 1.99"}, "hirshfeld_charges_e": {"Cl81": 0.0, "Cl82": 0.0}, "homo_lumo_gap_eV": {"r²SCAN+rVV10": 3.5, "HSE06-D3(BJ)": 4.8}}, {"state": "the adsorbed complex", "is": "a minimum off the path, the lowest that was found with the gas whole, which may lie at another site", "energy_eV": -0.18, "lengths_Å": {"Cl81–Cl82": 1.99, "Cl82–Cl75": 3.34, "Cl82–Cl78": 3.5}, "bonded_neighbours_Å": {"Cl75": "Si51 2.06", "Cl78": "Si54 2.06", "Cl81": "Cl82 1.99", "Cl82": "Cl81 1.99"}, "hirshfeld_charges_e": {"Cl75": -0.09, "Cl78": -0.09, "Cl81": 0.0, "Cl82": 0.0}, "gap_eV": {"r²SCAN+rVV10": 1.51, "HSE06-D3(BJ)": 1.95}, "dipole_e_Å": -0.66}, {"state": "the surface after the step", "is": "a minimum", "energy_eV": -1.65, "lengths_Å": {"Si49–Cl81": 2.07, "Si41–Cl82": 2.12, "Cl81–Cl82": 3.07, "Si49–Si41": 3.82}, "bonded_neighbours_Å": {"Si41": "Cl82 2.12, Si34 2.33, Si50 2.36, Si37 2.41", "Si49": "Cl73 2.05, Cl81 2.07, Si52 2.33, Ge48 2.58", "Cl81": "Si49 2.07", "Cl82": "Si41 2.12"}, "hirshfeld_charges_e": {"Si41": 0.09, "Si49": 0.18, "Cl81": -0.07, "Cl82": -0.04}, "gap_eV": {"r²SCAN+rVV10": 1.6, "HSE06-D3(BJ)": 2.05}, "band_edges_from_the_vacuum_eV": {"r²SCAN+rVV10": {"highest_filled": -6.21, "lowest_empty": -4.61}, "HSE06-D3(BJ)": {"highest_filled": -6.51, "lowest_empty": -4.46}}, "dipole_e_Å": -0.64}]}, "structures": {"about": "Positions in Å of the reacting groups and the atoms that hold them, with the vacuum along +z. The minima and saddles are r²SCAN+rVV10's. The slab is periodic in its plane, so two bonded atoms may be printed a cell apart.", "the surface before the step": "Si34 2.72 8.15 12.47; Si37 5.44 5.43 12.24; Si41 4.15 6.73 13.72; Ge48 1.41 4.02 13.75; Si49 3.26 4.94 14.96; Si50 5.94 7.65 14.93; Si52 4.95 3.21 14.94; Cl73 2.78 5.43 16.90", "the surface after the step": "Si34 2.75 8.30 12.28; Si37 5.29 5.42 12.37; Si41 4.12 7.06 13.70; Ge48 1.57 3.94 14.01; Si49 3.40 3.98 15.83; Si50 6.00 7.74 14.94; Si52 5.19 2.78 14.95; Cl73 2.65 2.85 17.38; Cl81 4.42 5.41 16.93; Cl82 2.50 6.89 15.05"}, "run_times": ["search for the step's paths with the learned potential PET-MAD and D3(BJ), 2 runs (82 atoms): 1,368 to 5,630 s each on 16 vCPUs (AMD EPYC).", "starts for a second search with the learned potential PET-MAD and D3(BJ), 2 runs (82 atoms): 184 to 277 s each on 8 vCPUs (AMD EPYC).", "searches for saddles and their ends with a learned potential, and not DFT, 2 runs (82 atoms): 23 to 98 s each on one shared H100.", "search for the lowest product with the learned potential PET-MAD and D3(BJ) (82 atoms): 156 s on 16 vCPUs (Intel Xeon).", "single points of a molecule or a capped cluster in HSE06-D3(BJ), ωB97M-V, r²SCAN+rVV10, in a triple-zeta basis, in PySCF, 4 runs (23 to 25 atoms): 207 to 332 s each on 16 vCPUs (AMD EPYC, Intel Xeon).", "single points of a molecule or a capped cluster in HSE06-D3(BJ), ωB97M-V, r²SCAN+rVV10, in a triple-zeta basis, in PySCF (2 atoms): 11 s on 8 vCPUs (Intel Xeon).", "search for open lines to the bond with the learned potential PET-MAD and D3(BJ) (82 atoms): 290 s on 16 vCPUs (AMD EPYC).", "search for an intact product with the learned potential PET-MAD and D3(BJ) (82 atoms): 193 s on 16 vCPUs (Intel Xeon)."]}